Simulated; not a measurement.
{"formula": "V3Se4", "space_group": "C2/m", "property": "lattice thermal conductivity", "of": {"temperature_K": 600}, "method": {"name": "the phonons' Boltzmann equation with three-phonon, four-phonon and isotope scattering but none by electrons or spins, and wave-like tunnelling between branches, on forces from r²SCAN", "program": "The DFT code, phono3py 4.13 and FourPhonon 1.3, with our own scripts for the force constants", "known_error": "In our test on six metals, against the lattice's part in published calculations that have the electrons' scattering, three came within 15% and three were about 2 to 4 times too high, and four carbides and nitrides that we checked for their high values were 4 to 9 times too high."}, "notes": ["The conductivity is a mean over directions, for the perfect lattice as it is at 0 K, whether or not that survives to this temperature.", "The force constants were fitted to the forces in 100 randomly displaced supercells, without the long-range forces of Born charges, which need a gap.", "In r²SCAN the crystal has no gap, or one of under 0.1 eV. Heat that electrons carry, which is most of a good metal's, is left out, and so is their scattering of phonons. In our test, InAs, InSb and black phosphorus, whose calculated gaps are under 0.1 eV, came within 13% of their measured conductivities. Cu, TiC and θ-TaN came within 15% of the lattice's part in published calculations that have that scattering, but W was 4 times as high. Al was about 2 to 3.5 times as high as published even without it.", "The strongest bonds set the cubic forces' share, which says little of a loosely held atom.", "The carriers' medians are weighted by the heat that each mode carries, and that of the free path needn't be the product of the other two. These medians follow whichever modes still carry the heat, so more scattering can raise them.", "Branches are counted from the lowest at each wavevector.", "The phonons' mesh has 1,530 wavevectors, and a listed mode's share of the heat is that of all its equivalent wavevectors together. The modes nearest Γ also stand for the longer waves that the mesh misses, so their shares, and those of the lowest frequencies, depend on the mesh.", "Tunnelling between branches is in the conductivity, and is left out of the shares of the heat and of the medians. Tunnelling isn't calculated again for any figure in grains, with one isotope or without four-phonon scattering.", "The grains' walls are taken to scatter every phonon.", "The heat capacity and the diffusivity too are the vibrations' alone.", "The supercells' electrons are smeared by 0.2 eV, which weakens any anomaly that comes from the Fermi surface.", "Wavevectors q are in the reciprocal axes of the conventional cell.", "The remaining notes are on the crystal's structure and ground state.", "r²SCAN can give a metal moments that are too large, or that the real one lacks, and can choose the wrong order.", "r²SCAN's large moments on V made several metals' volumes over 5% too large in our tests."], "caution": "The crystal's structure or ground state is in some doubt; see the notes after the results.", "values": {"conductivity_W_per_m_K": 3.6, "conductivity_by_axis_W_per_m_K": {"a": 3.2, "b": 4.1, "c": 3.2}, "principal_conductivities_W_per_m_K": [2.9, 4.0, 4.1], "isotopically_pure_conductivity_W_per_m_K": 3.7, "conductivity_in_100_nm_grains_W_per_m_K": 2.9, "lattice_thermal_diffusivity_mm2_per_s": 1.7, "isochoric_heat_capacity_MJ_per_m3_K": 2.1, "heat_carriers": {"median_free_path_nm": 17, "median_speed_km_per_s": 2.6, "median_lifetime_ps": 6.1, "percent_of_heat_capacity_that_carries_half_the_heat": 2.0}, "frequency_below_which_heat_is_carried_cm-1": {"50%": 67, "90%": 148}, "percent_of_heat_by_frequency_cm-1": {"0 to 20": 3, "20 to 40": 22, "40 to 60": 17, "60 to 80": 20, "80 to 100": 13, "100 to 120": 7, "120 to 140": 5, "140 to 160": 5, "160 to 180": 3, "over 180": 5}, "percent_of_heat_by_branch": {"1": 29, "2": 23, "3": 26, "4": 2, "5": 3, "6": 3, "7 to 21": 13}, "modes_that_carry_the_most_heat": [{"branch": 3, "at": "q = (0, 1/17, 0)", "equivalent_wavevectors": 2, "frequency_cm-1": 25, "speed_km_per_s": 4.6, "lifetime_ps": 65, "percent_of_heat": 2.8}, {"branch": 3, "at": "q = (1/5, 0, 0)", "equivalent_wavevectors": 2, "frequency_cm-1": 27, "speed_km_per_s": 4.9, "lifetime_ps": 38, "percent_of_heat": 1.8}, {"branch": 1, "at": "q = (1/5, 1/17, 0)", "equivalent_wavevectors": 4, "frequency_cm-1": 20, "speed_km_per_s": 2.6, "lifetime_ps": 66, "percent_of_heat": 1.6}, {"branch": 3, "at": "q = (0, 0, 1/9)", "equivalent_wavevectors": 2, "frequency_cm-1": 33, "speed_km_per_s": 5.1, "lifetime_ps": 21, "percent_of_heat": 1.2}, {"branch": 3, "at": "q = (1/5, 1/17, −1/9)", "equivalent_wavevectors": 4, "frequency_cm-1": 39, "speed_km_per_s": 4.5, "lifetime_ps": 16, "percent_of_heat": 1.2}, {"branch": 1, "at": "q = (0, 1/17, 1/9)", "equivalent_wavevectors": 4, "frequency_cm-1": 24, "speed_km_per_s": 2.9, "lifetime_ps": 36, "percent_of_heat": 1.1}, {"branch": 1, "at": "q = (1/5, 0, −1/9)", "equivalent_wavevectors": 2, "frequency_cm-1": 17, "speed_km_per_s": 2.8, "lifetime_ps": 53, "percent_of_heat": 0.9}, {"branch": 3, "at": "q = (1/5, 1/17, 0)", "equivalent_wavevectors": 4, "frequency_cm-1": 40, "speed_km_per_s": 4.9, "lifetime_ps": 10, "percent_of_heat": 0.9}], "heat_capacity_weighted_anharmonic_linewidth_percent_of_frequency": 1.9, "cubic_forces_at_classical_thermal_displacements_percent_of_harmonic": 24, "four_phonon_percent_of_heat_carrying_phonons_scattering": 8, "tunnelling_percent_of_conductivity": 5}, "structure": {"cell": {"a": 13.31, "b": 3.6, "c": 6.352, "beta": 116.9}, "sites": [["V", "2a", 0, 0, 0], ["V", "4i", 0.2569, 0, 0.2913], ["Se", "4i", 0.1147, 0, 0.448], ["Se", "4i", 0.3647, 0, 0.0259]], "relaxed_in": "r²SCAN", "starting_structure": "a measured one from the Crystallography Open Database"}, "ground_state": {"method": "r²SCAN", "program": "dft", "energy_above_hull_meV_per_atom": 0, "magnetic_order": "antiferromagnetic"}, "notes_on_the_results": {"notes": ["The direction of the lowest principal value lies 31° from c.", "The forces are those of its antiferromagnetic order at 0 K. Its spins then have less symmetry than the crystal, so the fit averages the force constants over their domains, and misses the harmonic forces by 5.9%. Heat that the spins carry is left out, and so is their scattering of phonons.", "The conductivity would be 10% higher without four-phonon scattering, and unchanged in the relaxation-time approximation.", "Our own correction for the longest sound waves, which phono3py's mesh samples poorly, gives 8% of the conductivity.", "A separate calculation of its harmonic spectrum, by frozen waves, found no imaginary mode at its own wavevectors.", "The remaining notes are on the crystal's structure and ground state.", "Its volume ends 6% larger than in the measured structure from which it began, which is beyond the usual error.", "In its magnetic order, a distortion strains the crystal by up to 1.1% and shifts atoms by up to 0.04 Å, which is averaged out in the structure that is given.", "The ground state's bands, in r²SCAN, touch or overlap only slightly, and that functional can close a real gap."]}, "run_times": {"this_property": ["Drawing of randomly displaced supercells: 1 s on 4 vCPUs (Intel Xeon).", "r²SCAN single point, 104 runs (spin-polarised): from 2.4 min (42 atoms, 24 k-points) to 36 min (70 atoms, 36 k-points) on 16 vCPUs, summing to 14 h.", "phono3py and FourPhonon, phonon Boltzmann transport with three-phonon scattering and randomly sampled four-phonon processes, after a fit of force constants to given forces (7 atoms, 1,530 three-phonon q-points): 6.6 min on 16 vCPUs (AMD EPYC).", "Together these used 223 vCPU-hours."]}}